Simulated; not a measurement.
{"formula": "BiCrO4", "space_group": "P2/c", "property": "plasma frequency and Fermi velocity", "method": {"name": "r²SCAN+U+rVV10 (U = 1 eV on Cr)", "program": "The DFT code and BoltzTraP2 26.3.1", "known_error": "In our tests on 28 metals, its plasma frequencies missed the measured ones by 13% in the median and were mostly too high, most of all in the magnets Fe and FeSn, at 1.7 and 2.6 times the measured."}, "notes": ["BoltzTraP2 interpolated the bands from 512 irreducible k-points. The sums over the Fermi surface are at 300 K, without spin–orbit coupling. The plasma frequency is Drude's, unscreened. All electrons are taken to have one mean free path λ, which isn't calculated. Correlations that make electrons heavier are left out.", "These figures depend on the U, and this method can leave a real Mott insulator metallic.", "These are the figures of the magnetic order that is given, and can change much with that order.", "The remaining notes are on the crystal's structure and ground state.", "r²SCAN+U+rVV10 can choose the wrong magnetic order, or give one to a crystal that really has none."], "caution": "Some of these results are doubtful; see the notes after them.", "values": {"plasma_frequency_eV": 0.61, "rms_fermi_velocity_1e5_m_per_s": 1.8, "resistivity_times_mean_free_path_1e-16_ohm_m2": 257, "lowest_plasma_frequency_eV": 0.08, "highest_plasma_frequency_eV": 1.0, "resistivity_times_mean_free_path_along_best_axis_1e-16_ohm_m2": 103, "resistivity_times_mean_free_path_along_worst_axis_1e-16_ohm_m2": null, "spin_polarisation_of_current_percent": 100}, "structure": {"cell": {"a": 5.94, "b": 10.721, "c": 5.922, "beta": 113.45}, "sites": [["Bi", "2e", 0, 0.1063, 0.25], ["Bi", "2f", 0.5, 0.3463, 0.25], ["Cr", "2e", 0, 0.6232, 0.25], ["Cr", "2f", 0.5, 0.8755, 0.25], ["O", "4g", 0.086, 0.2896, 0.0039], ["O", "4g", 0.2251, 0.0381, 0.6587], ["O", "4g", 0.2408, 0.4607, 0.7899], ["O", "4g", 0.4191, 0.2096, 0.4736]], "relaxed_in": "r²SCAN+U+rVV10 (U = 1 eV on Cr)", "starting_structure": "a calculated one from the Alexandria database"}, "ground_state": {"method": "r²SCAN+U+rVV10", "program": "dft", "energy_above_hull_meV_per_atom": 59, "magnetic_order": "ferromagnetic", "kind_of_order_is_decided_in_this_method": false}, "notes_on_the_results": {"notes": ["The plasma frequency is 1.00 eV at 7° from [101], 0.34 at 7° from [10−1] and 0.08 along b, with a root mean square of 0.61.", "The resistivity times λ is 103 × 10⁻¹⁶ Ω m² at 6° from [101], 548 at 7° from [10−1] and 12000 along b, with a harmonic mean of 257. A product of over 999 isn't given as a value, since it is only rough, and the k-mesh's noise can make it far too low.", "The mean plasma frequency is 0.61 eV for the majority spin and 0.02 eV for the minority spin, which add in squares. In these sums the two spins have 0.06 and 0.00 states per eV and atom. With one relaxation time, the current's spin polarisation is 100%, in favour of the majority spin.", "A plasma frequency under 0.2 eV may be mostly the k-mesh's noise.", "In this method it has few carriers, whose number rests on a slight overlap of the bands, so these figures are only rough.", "The remaining notes are on the crystal's structure and ground state.", "Another structure of this formula, one built by analogy with a form of BiVO₄, in space group I4_1/a, lies 7 meV per atom below the crystal.", "The magnetic order is undecided, since the lowest states are too close to rank with confidence.", "The gap depends on the order: in r²SCAN+U+rVV10 and on the same k-points, another state, with opposed spins and no net moment, has a gap of 0.51 eV.", "The crystal comes out as a metal with its U, which suits insulators: a U favours moments, and an order of charges or orbitals that would open a gap can be missed."]}, "run_times": {"this_property": ["r²SCAN+U+rVV10 single point with band energies, 5 runs (24 atoms, 288 k-points, spin-polarised): from 48 s (bands at 86 k-points) to 3.1 min (bands at 512 k-points) on 16 vCPUs (AMD EPYC), summing to 9.4 min.", "BoltzTraP2, band interpolation and Boltzmann transport, 3 runs (24 atoms, 6 bands): from 2 s (86 irreducible k-points) to 3 s (512 irreducible k-points) on 4 vCPUs (Intel Xeon), summing to 8 s.", "Together these used 2.5 vCPU-hours."]}}